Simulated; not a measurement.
{"formula": "Cu2B2Se3S", "space_group": "C2", "property": "Pockels effect", "method": {"name": "r²SCAN perturbation theory for χ⁽²⁾, the Raman tensors, the Born charges and the vibrations at Γ, in a clamped cell at 0 K and at low optical frequency", "program": "The DFT code, with our own scripts for combining those by Veithen, Gonze and Ghosez's formula", "known_error": "In our tests on ten bulk crystals with gaps over 1.5 eV in r²SCAN, a main entry was typically 16% from the measured one and 0.6 to 1.3 times it, but three or four times off against films of AlN and GaN, and other entries were rougher."}, "notes": ["r is in Voigt's notation, with x along a, y along b and z normal to both. Symmetry gives the entries that aren't listed, and all change sign in the inverted crystal.", "Each largest value is over all polarisations of the light and directions of the field. The field's sense, which isn't given, is the one that makes r positive, and its parts' signs follow that.", "A field E changes the refractive index n by −n³rE/2.", "Copper's filled 3d levels lie too high in r²SCAN, which often makes the gap far too narrow, so the electrons' response may be several times too large.", "The electrons' and the ions' parts are given for the six largest entries only.", "The remaining notes are on the crystal's structure and ground state.", "r²SCAN puts Cu's and Ag's filled d levels too high, so such a compound's gap is typically 0.6 to 1.1 eV too narrow, and can close."], "values": {"largest_r_pm_per_V": 1.03, "largest_n3r_pm_per_V": 25.5, "largest_n3r_over_the_permittivity_along_the_field_pm_per_V": 2.65, "of_the_largest_r": {"light_polarised": "at θ = 82° from z and φ = 142° from x", "field": "at θ = 54° from z and φ = 136° from x", "electrons_part_pm_per_V": 0.8, "ions_part_pm_per_V": 0.24, "clamped_permittivity_along_the_field": 9.63, "vibrations_that_give_most": [{"frequency_cm-1": 614, "part_pm_per_V": 0.1, "kinetic_energy": "88% on B and 11% on S"}, {"frequency_cm-1": 541, "part_pm_per_V": 0.08, "kinetic_energy": "84% on B and 14% on S"}, {"frequency_cm-1": 170, "part_pm_per_V": 0.07, "kinetic_energy": "63% on Cu and 27% on Se"}]}, "r_pm_per_V": {"r63": -0.69, "r12": 0.69, "r61": 0.6, "r52": -0.5, "r32": -0.33, "r43": -0.3, "r41": -0.18, "r22": 0.15}, "electrons_parts_pm_per_V": {"r63": -0.51, "r12": 0.54, "r61": 0.5, "r52": -0.52, "r32": -0.5, "r43": -0.5}, "ions_parts_pm_per_V": {"r63": -0.18, "r12": 0.16, "r61": 0.1, "r52": 0.02, "r32": 0.17, "r43": 0.2}, "refractive_indices_for_light_polarised": {"at θ = 78° from z and φ = 180° from x": 2.882, "along b": 2.959, "at θ = 12° from z and φ = 0° from x": 2.959}}, "structure": {"cell": {"a": 10.737, "b": 5.263, "c": 5.166, "beta": 117.81}, "sites": [["Cu", "4c", 0.1166, 0, 0.8531], ["B", "4c", 0.1214, 0.4779, 0.3818], ["Se", "2a", 0, 0.6847, 0], ["Se", "4c", 0.2494, 0.233, 0.2929], ["S", "2b", 0, 0.29, 0.5]], "relaxed_in": "r²SCAN", "starting_structure": "a calculated one from the Open Quantum Materials Database"}, "ground_state": {"method": "r²SCAN", "program": "dft", "energy_above_hull_meV_per_atom": 43, "magnetic_order": "none"}, "notes_on_the_results": {"notes": ["The electrons' response keeps r²SCAN's own gap, which is about 1.7 eV on its k-mesh, though a mesh can miss the band edges. The cell is clamped, as above its acoustic resonances, so the part that a piezoelectric strain adds is left out.", "The product n³r is largest for about the same light and field as r.", "The ratio of n³r to the clamped permittivity along the field is largest for about the same light and field as r."]}, "run_times": {"this_property": ["r²SCAN DFPT Raman tensors and χ⁽²⁾ with their ground state (8 atoms, 5×5×5 k-mesh, 9×9×9 k-mesh for the density and further k-points of its own for the field's response): 13 s on one H100 GPU.", "r²SCAN DFPT Γ-point phonons, permittivity and Born charges with their ground state (8 atoms, 135 k-points, further k-points of its own for the field's response): 98 s on 4 vCPUs (AMD EPYC 9R45).", "Together these used 6.5 vCPU-minutes and 13 s of an H100."]}}